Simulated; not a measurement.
{"formula": "Ho2O2Se", "space_group": "P-3m1", "property": "dielectric response", "method": {"name": "r²SCAN perturbation theory, at 0 K", "program": "our DFT code", "known_error": "In our tests against measurements, in r²SCAN, electronic permittivities of main-group and closed-shell compounds were typically 4% too high (65 crystals), and static ones under 20 were 4% off (85, mostly measured at room temperature); in oxides with 4f in the core, three electronic ones were within 7% and four static ones under 30 were 1 to 22% off."}, "notes": ["The indices and the reflectance, at normal incidence, hold well below the gap and above the vibrations, and the polarisability is by Clausius and Mossotti's relation. A single permittivity is a mean over directions, and the single index and the reflectance follow from the mean electronic permittivity. The principal indices are listed lowest first, and the birefringence is their spread.", "Tensors have x along a and y in the plane of a and b, and a Born tensor is that of the atom at its site's listed position, with a row for each direction of the field.", "The listed frequencies are harmonic, at Γ and transverse, with each degenerate set given once. Stability away from Γ wasn't calculated.", "The remaining notes are on the crystal's structure and ground state.", "Ho is calculated as trivalent, with its 4f electrons held in the core, so their moment and levels are left out. Its PAW file is pslibrary's, regenerated with an added f projector that was set by agreement with VASP.", "The gap in r²SCAN is usually too narrow, but the 4f levels that are left out, above all Pr's and Tb's, can really lie inside a wide gap, and make the real one narrower still."], "structure": {"cell": {"a": 3.8, "c": 6.754}, "sites": [["Ho", "2d", "1/3", "2/3", 0.2915], ["O", "2d", "1/3", "2/3", 0.6253], ["Se", "1a", 0, 0, 0]], "relaxed_in": "r²SCAN", "starting_structure": "a measured one from the Crystallography Open Database"}, "values": {"static_permittivity": 13.2, "electronic_permittivity": 5.1, "ionic_permittivity": 8.06, "refractive_index": 2.26, "principal_refractive_indices": [2.259, 2.26, 2.26], "birefringence": 0.001, "reflectance_below_the_gap": 0.149, "electronic_polarisability_Å3_per_formula_unit": 11.7, "static_permittivity_tensor": [[12.8, 0, 0], [0, 12.8, 0], [0, 0, 13.9]], "electronic_permittivity_tensor": [[5.11, 0, 0], [0, 5.11, 0], [0, 0, 5.1]], "born_charges_e": [{"site": "Ho", "mean": 3.8, "tensor": [[3.66, 0, 0], [0, 3.66, 0], [0, 0, 4.07]]}, {"site": "O", "mean": -2.73, "tensor": [[-2.63, 0, 0], [0, -2.63, 0], [0, 0, -2.92]]}, {"site": "Se", "mean": -2.14, "tensor": [[-2.06, 0, 0], [0, -2.06, 0], [0, 0, -2.3]]}], "infrared_active_frequencies_cm-1": [136, 177, 361, 429], "permittivity_that_each_adds": [2.21, 1.85, 2.9, 1.09], "other_optical_frequencies_cm-1": [106, 194, 435, 477], "highest_polar_longitudinal_frequency_cm-1": 564}, "ground_state": {"method": "r²SCAN", "program": "our DFT code", "energy_above_hull_meV_per_atom": 0, "magnetic_order_without_4f_moments": "none"}, "notes_on_the_results": {"notes": ["Of the 8.06 that the ions add to the mean permittivity, 2.90 comes from the vibration at 361 cm⁻¹ (kinetic energy 92% O), 2.21 from that at 136 cm⁻¹ (82% Se and 18% Ho) and 1.85 from that at 177 cm⁻¹ (77% Se and 22% Ho). The polar vibrations' mean frequency, weighted by what each adds and taken over inverse squares, is 198 cm⁻¹.", "The lowest optical vibration's kinetic energy is 98% Ho, and the highest one's 99% O.", "The structure's symmetry forbids piezoelectricity.", "The remaining notes are on the crystal's structure and ground state.", "An estimate puts this formula's other structure higher. It rests on a stored DFT result in VASP's r²SCAN+rVV10, shifted by a fit to the scale of our DFT code's r²SCAN. Only the shift depends on a structure that a learned potential relaxed."]}, "run_times": {"this_property": ["Our DFT code, r²SCAN DFPT Γ-point phonons, permittivity and Born charges with their ground state (5 atoms, 196 k-points, 256-point k-mesh for the field's response in a reduced basis, 864-point k-mesh for the sum of the electric susceptibility): 2.6 min on 4 vCPUs (AMD EPYC)."]}}